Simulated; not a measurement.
{"formula": "CsZnUSe3", "space_group": "Cmcm", "property": "band gap", "method": {"name": "HSE06, without phonons or spin–orbit coupling", "program": "dft", "known_error": "We have no test on such magnets, and in our tests on four magnetic dioxides of actinides HSE06 missed the measured gap by 0.3 eV on average."}, "notes": ["Whether the gap is direct is judged in the zone of the magnetic cell, which is twice as large as the crystal's primitive cell and folds its bands.", "HSE06 with spin–orbit coupling isn't set up here for magnets.", "Spin–orbit coupling, which is left out, splits a partly filled f shell, and may change this gap markedly.", "The remaining notes are on the crystal's structure and ground state.", "A partly filled 5f shell has several states in r²SCAN, and a calculation can end in one that is up to 0.1 eV per atom above the lowest, with another gap and another ranking of the magnetic orders.", "The ground state's moments on uranium are the spins alone, without the orbital moments that spin–orbit coupling brings. The real moments on uranium, and their order, may be quite different, or they may vanish.", "r²SCAN puts the filled 5f levels of uranium too high and the empty ones too low, so the real gap may be much wider than r²SCAN's.", "The ground state's band edges weren't searched for again with spin–orbit coupling, so its gap with that may be too wide. The ground state's two gaps alone don't show whether spin–orbit coupling has inverted the bands.", "r²SCAN+rVV10 can choose the wrong magnetic order, or give one to a crystal that really has none."], "structure": {"cell": {"a": 4.23, "b": 15.724, "c": 11.259}, "sites": [["Cs", "4c", 0, 0.26, 0.25], ["Zn", "4c", 0, 0.5409, 0.25], ["U", "4a", 0, 0, 0], ["Se", "4c", 0, 0.9465, 0.25], ["Se", "8f", 0, 0.3779, 0.5663]], "relaxed_in": "r²SCAN+rVV10", "starting_structure": "a calculated one from the Alexandria database"}, "values": {"band_gap_eV": 1.34, "gap_type": "direct", "least_direct_gap_eV": 1.34, "band_gap_with_spin_orbit_eV": null}, "ground_state": {"method": "r²SCAN+rVV10", "program": "dft", "energy_above_hull_meV_per_atom": 9, "band_gap_eV": 0.32, "band_gap_with_spin_orbit_eV": 0.15, "magnetic_order": "antiferromagnetic"}, "run_times": {"this_property": ["HSE06 single point with band energies, 2 runs (24 atoms, 12 k-points, bands at 6 k-points, spin-polarised): 21 to 33 min each on 32 vCPUs.", "PBEsol+U single point, 2 runs (24 atoms, 4 k-points, spin-polarised): 31 s to 8.4 min each on 4 vCPUs (Intel Xeon).", "PBEsol+U search for the lowest filling of the orbitals (24 atoms, 4 k-points, spin-polarised, light settings): 7.4 min on 4 vCPUs (Intel Xeon).", "Together these used 30 vCPU-hours."]}}